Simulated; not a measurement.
{"formula": "ZnTe", "space_group": "P6_422", "property": "refractive index and optical absorption", "method": {"name": "r²SCAN+rVV10 by independent particles, moved to HSE06's gap, without excitons, local fields, phonons or spin–orbit coupling", "program": "dft", "known_error": "In our tests on 54 crystals with direct gaps over 1.2 eV, it missed the refractive index measured below the gap by 3% on average, while Abbe numbers were about a quarter too high, and absorption near the edge was often only half the measured."}, "notes": ["If p, d or f levels of Te form a band edge, spin–orbit coupling mixes them, which can shrink the spread between polarisations.", "The onsets share the error of HSE06's gap. In our tests on 150 semiconductors to which it gave 1 to 4 eV, HSE06 missed the measured gap by 0.3 eV on average, and was up to about 1 eV too narrow in ionic ones.", "The remaining notes are on the crystal's structure and ground state.", "Without spin–orbit coupling, a narrow gap in r²SCAN+rVV10 of a compound of Sb, Te, Hg or Tl can be too wide as well as too narrow.", "With spin–orbit coupling a gap in r²SCAN+rVV10 is usually too narrow, so it needn't be nearer the real one than the gap without."], "caution": "Some of these results are doubtful; see the notes after them.", "values": {"refractive_index_at_long_wavelengths": 3.19, "electronic_permittivity": 10.2, "refractive_index_at_589_nm": 3.68, "refractive_index_at_589_nm_by_polarisation": {"across c": 3.56, "along c": 3.92}, "birefringence_at_long_wavelengths": 0.31, "birefringence_at_589_nm": 0.36, "abbe_number": null, "onset_of_direct_absorption_at_1_per_μm_eV": 1.68, "onset_above_band_gap_eV": 0.24, "onset_of_direct_absorption_at_10_per_μm_eV": 2.83, "direct_absorption_at_589_nm_per_μm": 1.6, "efficiency_of_an_ideal_solar_cell_0.5_μm_thick_by_direct_absorption_percent": 24.5}, "measured": ["Measured on ZnTe (cubic, F-43m): electronic permittivity 7.3 (300 K).", "Measured on ZnTe (F-43m): electronic permittivity 7.28.", "Measured on ZnTe (sphalerite, F-43m): electronic permittivity 7.28.", "Measured on ZnTe (cubic, F-43m): refractive index 2.7 (at 10600 nm).", "Measured on ZnTe (F-43m): refractive index 3.1 (single crystal, at 590 nm).", "Measured on ZnTe (F-43m): refractive index 2.98 (at 632 nm).", "Measured on ZnTe (F-43m): refractive index 3.1 (300 K, near the band gap, on its long-wavelength side).", "Measured on ZnTe (zincblende, F-43m): refractive index 2.72 (at 2870 nm).", "Measured on ZnTe (cubic, point group -43m, F-43m): refractive index 3.01 (single crystal, at 616 nm).", "Measured on ZnTe (cubic, point group -43m, F-43m): refractive index 3.06 (single crystal, at 589 nm)."], "structure": {"cell": {"a": 4.272, "c": 9.674}, "sites": [["Zn", "3c", 0.5, 0, 0], ["Te", "3d", 0.5, 0, 0.5]], "relaxed_in": "r²SCAN+rVV10", "starting_structure": "a calculated one from the Materials Project"}, "ground_state": {"method": "r²SCAN+rVV10", "program": "dft", "energy_above_hull_meV_per_atom": 141, "magnetic_order": "none"}, "notes_on_the_results": {"notes": ["Every transition is moved up by 0.37 eV, which makes the least direct gap 1.44 eV, as in HSE06. That is also its band gap.", "The transition across r²SCAN+rVV10's least direct gap, at Γ, is allowed: its Kane energy 2|p|²/m is 4.5 eV, as a mean over polarisations (0.00 across c and 14 along c).", "Some polarisation reaches 1 per μm at 1.47 eV, and at 2.20 eV all of them do, a spread of 0.72 eV. By axis, it is first reached at 2.20 eV across c and 1.47 eV along c.", "Up to 8 eV, the mean ε₂, smoothed, has peaks of 24 at 3.4 eV and 15 at 4.9 eV.", "Light of 589 nm lies above the direct gap, so the index there is the real part of a complex one, which we haven't tested and which can change fast with the wavelength. The mean index rises by 0.4595 from 656 to 486 nm, for an Abbe number of 5.8, which doesn't count, since the crystal absorbs at or near those wavelengths.", "Sunlight (AM1.5G) offers 31.4 mA/cm² above the band gap of 1.44 eV, of which a film 500 nm thick on a mirror, with no reflection at its front, absorbs 23.6. With only the radiative loss of a perfect absorber with that gap, a film's efficiency would be 24.5%.", "Spin–orbit coupling, which is left out, narrows the least direct gap by 0.14 eV, and may move the onsets by as much.", "The remaining notes are on the crystal's structure and ground state.", "The crystal's relaxation began in space group P3_121 with 6 atoms in the primitive cell, and ended within 0.03 Å of the higher symmetry of space group P6_422.", "The crystal lies 141 meV per atom above another structure of this formula, a measured one (COD 1523214) in space group F-43m."]}, "run_times": {"this_property": ["HSE06 single point with band energies (6 atoms, 144 k-points, bands at 3 k-points): 98 s on 16 vCPUs (AMD EPYC).", "r²SCAN+rVV10 single point with independent-particle optics, 2 runs (6 atoms, 144 k-points): 9 s (1 k-point for the optics, 10 empty bands) and 6.5 min (29 empty bands) on 4 vCPUs (AMD EPYC).", "Together these used 53 vCPU-minutes."]}}